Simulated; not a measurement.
{"material": "amorphous SiO₂/largely crystalline HfO₂ with an oxide layer of 75% Pm and 25% Pb", "family": "dipole layers between amorphous silica and largely crystalline hafnia", "design": {"dopant": "Pm", "codopant": "Pb", "share": 25}, "added_cations_1e14_per_cm2": {"Pb": 1.81, "Pm": 5.44}, "method": "Learned potentials made this structure. NEP89 quenched the two films, and PET-MAD relaxed them, and then, with every mass set to 25 u, melted the middle of the stack at 5000 K, held it at 3200 K for 4.5 ps, cooled it to 1400 K in 9 ps and then to 100 K, and relaxed it. r²SCAN in our DFT code at 500 eV (PAW, Γ point, dipole correction) then relaxed it for up to 12 steps, towards 0.12 eV/Å. Atoms tagged 0 stayed where the potentials put them, and those tagged 2 moved as one body. The undoped stacks' and crystalline oxides' values were calculated beforehand in our DFT code, with the same PAW files. A threshold shift is the vacuum step of a blank, which is the same stack with a layer of HfO₂, less this stack's. The learned potential is poor for open 4f shells, so it melted La in place of Pm, and only the DFT relaxation tells the two apart. There Pm is trivalent, with its 4f electrons held in the core, so their levels are left out of the gap.", "check_against_measurements": "This method missed its check: for six elements, differences between mean shifts were 0.32 V off, where 0.25 was allowed and predicting no change gives 0.44. That supports a large change's direction, and not its size. The other quantities are unchecked. No measured shift was compared for Pb. No measured shift was compared for Pm.", "limits": "There is no silicon channel, gate metal or fixed charge, and the layer was put at the interface by hand. The potentials have no explicit long-range electrostatics. PET-MAD's energies favour large dipoles more than r²SCAN's do, so it probably exaggerates differences between layers. The slab's free faces can set its gap. The melt's height is fixed by an assumed volume for each oxide, which the added thickness mostly repeats.", "note": "This is one small glass. Its step scatters from glass to glass by 0.6 to 1.2 V, depending on the layer, so only the mean of many is a prediction. A state's shares are as our DFT code divides it among the atoms, and another division would give other shares.", "caution": "Some of these results are doubtful; see the notes after them.", "zero_of_the_shifts": "The blank only adds HfO₂ to HfO₂, which should shift nothing, yet its vacuum step lies 0.26 ± 0.05 V from that of the stack with no layer, for an unknown cause. So the zero of these shifts is unsure by about that much, and those from the blank were mostly more negative than the measured ones.", "threshold_shift_of_all_cells_V": {"mean": -0.621, "standard_error": 0.069, "cells": 128, "mean_from_the_stack_with_no_layer": -0.356}, "r2SCAN": {"vacuum_step_hafnia_less_silica_eV": -1.499, "slab_gap_eV": 3.648, "highest_filled_state_shares": {"Si": 0.05, "O": 0.95, "Hf": 0.0, "Pb": 0.0, "Pm": 0.0}, "lowest_empty_state_shares": {"Si": 0.02, "O": 0.45, "Hf": 0.08, "Pb": 0.0, "Pm": 0.45}, "threshold_shift_V": -0.027, "largest_force_left_eV_per_angstrom": 1.307, "dopants": {"Pb": {"effective_coordination_number": 3.79, "oxygen_bond_angstrom": 2.392, "share_of_its_oxygens_on_Si": 0.78, "share_of_its_oxygens_on_Hf": 0.11}, "Pm": {"effective_coordination_number": 5.76, "oxygen_bond_angstrom": 2.373, "share_of_its_oxygens_on_Si": 0.48, "share_of_its_oxygens_on_Hf": 0.52}}, "Si_O_Si_bridges": 44, "oxygens_on_one_Si": 10, "O_O_bonds": 0}, "structure_from_the_learned_potentials": {"cell_angstrom": [10.5, 10.5, 30.0], "elements": "Si Si O O Si O Si O Si Si O O O O O O Si O O Si O O Si O O O O O Si O O O O Si O O Si Si O O Si O Si Si O O Si Si O O O O O O Si O O O O O O O Si O O Si O Si Si O O Si O O O Hf Hf O Hf Hf O Hf Hf O O O O O O Hf O O O O O O O O O Hf Hf O O O Hf Hf O O O Hf O O O O Hf O Hf O O Hf Hf O Hf Hf Hf Hf O O O O O Hf O Hf O O O O O Hf O O O Hf O Pb Pm O O Pb Pm O O O O Pm Pm O O Pm O Pm O", "tags": "1010111100011110001000011011000000011001111000111010100111000110000100011122122211121221221112212221211211121222212111221211212111222211212111221111111111111111111", "positions_angstrom": [[2.111, 0.847, 14.167], [3.743, 7.962, 6.466], [7.864, 1.168, 14.94], [6.683, 7.696, 8.362], [0.224, 2.869, 12.543], [1.266, 7.847, 9.816], [7.246, 10.044, 11.97], [2.709, 5.663, 9.588], [7.82, 4.75, 7.52], [2.595, 2.684, 7.796], [5.491, 1.182, 6.633], [3.857, 8.756, 11.327], [4.676, 6.882, 12.935], [7.186, 1.099, 12.432], [6.751, 9.922, 10.404], [7.615, 5.301, 9.038], [2.109, 6.927, 8.776], [10.08, 1.79, 8.632], [6.037, 7.019, 10.732], [6.416, 6.373, 9.246], [4.412, 10.348, 8.595], [3.906, 3.559, 8.115], [4.159, 0.345, 7.058], [8.658, 9.479, 12.651], [6.163, 9.005, 12.661], [9.396, 4.462, 7.356], [6.723, 3.393, 13.716], [4.592, 0.694, 11.021], [6.806, 7.455, 6.75], [1.114, 6.364, 7.644], [6.284, 1.548, 9.129], [2.072, 2.208, 9.232], [2.573, 7.153, 5.614], [4.028, 4.717, 9.236], [5.128, 5.672, 8.583], [0.16, 2.182, 11.097], [10.296, 8.624, 9.765], [6.64, 1.864, 7.564], [7.368, 5.939, 6.494], [3.188, 0.156, 13.132], [9.341, 7.918, 12.531], [1.222, 1.972, 13.482], [1.267, 8.794, 15.598], [9.496, 8.738, 6.822], [3.752, 9.564, 6.166], [1.523, 3.654, 7.122], [3.282, 10.321, 11.522], [0.735, 1.256, 9.858], [4.447, 4.246, 10.722], [0.493, 5.216, 5.426], [1.161, 10.139, 14.7], [6.892, 3.44, 7.287], [0.297, 7.543, 13.116], [9.544, 8.254, 8.383], [1.056, 6.641, 6.052], [0.814, 4.379, 12.631], [9.393, 7.846, 10.907], [1.984, 0.302, 10.795], [3.296, 7.754, 8.031], [2.926, 1.389, 6.905], [8.011, 1.134, 7.166], [8.318, 7.072, 13.55], [7.775, 2.129, 13.623], [10.473, 7.84, 5.869], [5.292, 7.533, 6.134], [9.605, 1.288, 7.138], [10.063, 10.273, 6.756], [5.509, 0.304, 9.74], [0.107, 3.94, 6.418], [7.954, 8.522, 6.28], [10.096, 2.412, 6.03], [5.206, 7.926, 11.838], [3.283, 2.263, 20.821], [0.642, 3.945, 18.959], [1.912, 4.061, 22.756], [8.631, 0.56, 24.138], [1.941, 2.266, 19.4], [4.63, 7.565, 22.563], [3.385, 0.562, 24.148], [6.046, 2.311, 23.038], [5.055, 8.688, 16.073], [4.492, 7.476, 20.411], [9.695, 3.936, 20.351], [9.882, 4.064, 22.552], [8.679, 2.12, 20.061], [9.881, 0.562, 22.556], [4.681, 2.315, 24.514], [5.82, 9.233, 20.91], [4.63, 0.565, 22.56], [0.798, 5.812, 23.038], [7.715, 6.102, 16.377], [5.786, 0.31, 18.882], [8.355, 4.601, 19.064], [9.879, 7.563, 22.553], [1.911, 7.564, 22.758], [0.568, 2.308, 20.955], [9.929, 2.314, 24.512], [7.489, 9.313, 24.562], [7.488, 5.808, 24.567], [7.06, 9.135, 19.16], [6.045, 9.312, 23.04], [8.277, 7.314, 19.2], [0.611, 9.292, 20.874], [2.238, 2.312, 24.574], [1.907, 9.313, 19.095], [9.831, 0.575, 20.485], [5.8, 7.553, 18.775], [2.239, 9.312, 24.573], [2.935, 1.531, 15.382], [3.383, 7.562, 24.15], [7.16, 0.562, 22.746], [4.631, 4.069, 22.562], [1.91, 0.562, 22.76], [0.18, 5.798, 20.799], [0.798, 2.311, 23.042], [5.785, 2.36, 20.737], [1.819, 5.724, 18.986], [5.72, 5.832, 20.942], [9.93, 9.308, 24.512], [8.634, 7.558, 24.139], [9.823, 7.67, 20.412], [7.487, 2.309, 24.561], [4.51, 0.56, 20.449], [7.04, 5.935, 18.24], [0.797, 9.311, 23.041], [3.668, 7.355, 16.636], [7.161, 4.062, 22.748], [10.219, 8.335, 15.852], [3.828, 4.616, 14.033], [3.313, 9.302, 20.544], [7.157, 7.56, 22.754], [3.383, 4.061, 24.149], [9.929, 5.809, 24.509], [8.634, 4.059, 24.137], [3.149, 0.662, 18.771], [0.709, 7.564, 18.961], [4.68, 5.812, 24.524], [0.642, 0.565, 18.962], [2.237, 5.812, 24.569], [4.572, 4.096, 20.379], [3.246, 7.606, 18.663], [2.128, 9.208, 16.972], [4.682, 9.314, 24.519], [6.043, 5.809, 23.046], [9.225, 2.766, 13.222], [9.827, 6.172, 15.147], [3.645, 3.839, 16.268], [7.838, 9.927, 17.522], [5.749, 4.4, 18.709], [4.56, 2.934, 12.475], [6.163, 5.69, 14.338], [10.403, 10.213, 9.893], [8.597, 9.502, 20.422], [3.198, 5.782, 20.47], [4.95, 5.861, 16.331], [6.969, 2.4, 18.392], [2.32, 6.102, 12.777], [5.336, 2.341, 16.8], [2.287, 7.61, 15.057], [4.424, 0.274, 16.706], [3.144, 3.794, 18.772], [8.04, 9.45, 15.403], [2.265, 5.731, 17.073]]}, "structure_after_r2SCAN": {"cell_angstrom": [10.5, 10.5, 30.0], "elements": "Si Si O O Si O Si O Si Si O O O O O O Si O O Si O O Si O O O O O Si O O O O Si O O Si Si O O Si O Si Si O O Si Si O O O O O O Si O O O O O O O Si O O Si O Si Si O O Si O O O Hf Hf O Hf Hf O Hf Hf O O O O O O Hf O O O O O O O O O Hf Hf O O O Hf Hf O O O Hf O O O O Hf O Hf O O Hf Hf O Hf Hf Hf Hf O O O O O Hf O Hf O O O O O Hf O O O Hf O Pb Pm O O Pb Pm O O O O Pm Pm O O Pm O Pm O", "tags": "1010111100011110001000011011000000011001111000111010100111000110000100011122122211121221221112212221211211121222212111221211212111222211212111221111111111111111111", "positions_angstrom": [[1.861, 0.514, 14.089], [3.743, 7.962, 6.466], [8.318, 1.433, 15.203], [6.683, 7.696, 8.362], [0.182, 2.737, 12.501], [1.268, 7.829, 9.812], [7.207, 9.908, 12.092], [2.698, 5.657, 9.594], [7.82, 4.75, 7.52], [2.595, 2.684, 7.796], [5.491, 1.182, 6.633], [3.76, 8.602, 11.299], [4.67, 6.66, 12.81], [7.25, 0.896, 12.766], [6.872, 9.976, 10.469], [7.615, 5.301, 9.038], [2.109, 6.927, 8.776], [10.08, 1.79, 8.632], [6.032, 7.01, 10.707], [6.416, 6.373, 9.246], [4.412, 10.348, 8.595], [3.906, 3.559, 8.115], [4.159, 0.345, 7.058], [8.56, 9.239, 12.815], [6.002, 8.946, 12.63], [9.396, 4.462, 7.356], [6.73, 3.269, 13.752], [4.625, 0.472, 11.02], [6.806, 7.455, 6.75], [1.114, 6.364, 7.644], [6.284, 1.548, 9.129], [2.072, 2.208, 9.232], [2.573, 7.153, 5.614], [4.028, 4.717, 9.236], [5.128, 5.672, 8.583], [0.109, 2.091, 11.058], [10.309, 8.609, 9.75], [6.64, 1.864, 7.564], [7.368, 5.939, 6.494], [3.163, 0.013, 13.158], [9.309, 7.72, 12.434], [0.966, 1.666, 13.467], [1.194, 7.967, 14.566], [9.496, 8.738, 6.822], [3.752, 9.564, 6.166], [1.523, 3.654, 7.122], [3.269, 10.18, 11.504], [0.745, 1.23, 9.831], [4.331, 4.283, 10.75], [0.493, 5.216, 5.426], [0.926, 9.662, 14.204], [6.892, 3.44, 7.287], [0.312, 7.551, 12.964], [9.544, 8.254, 8.383], [1.056, 6.641, 6.052], [0.85, 4.182, 12.593], [9.346, 7.861, 10.829], [2.019, 0.304, 10.812], [3.296, 7.754, 8.031], [2.926, 1.389, 6.905], [8.011, 1.134, 7.166], [8.373, 6.615, 13.149], [7.861, 2.122, 13.77], [10.473, 7.84, 5.869], [5.292, 7.533, 6.134], [9.605, 1.288, 7.138], [10.063, 10.273, 6.756], [5.57, 0.236, 9.73], [0.107, 3.94, 6.418], [7.954, 8.522, 6.28], [10.096, 2.412, 6.03], [5.126, 7.819, 11.829], [3.18, 1.253, 19.61], [0.525, 2.931, 17.79], [1.852, 3.024, 21.621], [8.572, -0.477, 23.003], [1.817, 1.226, 18.128], [4.571, 6.528, 21.428], [3.325, -0.475, 23.012], [5.986, 1.274, 21.902], [5.037, 7.786, 15.284], [4.38, 6.467, 19.333], [9.636, 2.906, 19.262], [9.823, 3.027, 21.417], [8.549, 1.18, 19.124], [9.822, -0.474, 21.421], [4.621, 1.278, 23.379], [5.763, 8.3, 19.833], [4.571, -0.471, 21.425], [0.739, 4.775, 21.903], [7.871, 5.172, 15.685], [5.681, -0.725, 17.712], [8.197, 3.622, 18.149], [9.82, 6.526, 21.418], [1.852, 6.527, 21.623], [0.521, 1.194, 19.75], [9.87, 1.278, 23.377], [7.43, 8.276, 23.427], [7.429, 4.771, 23.432], [7.033, 8.219, 18.293], [5.986, 8.275, 21.905], [8.203, 6.425, 18.127], [0.53, 8.311, 19.706], [2.179, 1.275, 23.438], [1.85, 8.294, 18.02], [9.624, -0.474, 19.227], [5.761, 6.666, 17.862], [2.18, 8.276, 23.437], [2.45, 0.997, 15.495], [3.324, 6.525, 23.014], [7.101, -0.475, 21.611], [4.571, 3.032, 21.427], [1.851, -0.475, 21.624], [0.163, 4.765, 19.704], [0.739, 1.275, 21.906], [5.701, 1.295, 19.661], [1.748, 4.692, 17.909], [5.696, 4.779, 19.77], [9.871, 8.271, 23.377], [8.575, 6.521, 23.004], [9.773, 6.645, 19.317], [7.428, 1.272, 23.426], [4.413, -0.422, 19.332], [6.849, 4.947, 17.353], [0.738, 8.274, 21.906], [3.597, 6.497, 15.665], [7.102, 3.025, 21.612], [10.315, 7.663, 15.459], [3.901, 4.188, 13.584], [3.24, 8.282, 19.512], [7.098, 6.523, 21.619], [3.324, 3.025, 23.014], [9.87, 4.772, 23.374], [8.574, 3.022, 23.002], [3.056, -0.425, 17.74], [0.645, 6.52, 17.861], [4.621, 4.776, 23.389], [0.487, -0.472, 17.672], [2.178, 4.776, 23.434], [4.486, 3.03, 19.281], [3.154, 6.638, 17.646], [2.229, 8.294, 15.908], [4.623, 8.278, 23.383], [5.984, 4.773, 21.91], [9.175, 2.833, 13.122], [9.936, 5.396, 14.705], [4.114, 3.066, 15.678], [8.33, 9.674, 17.346], [5.624, 3.219, 17.58], [4.918, 2.712, 12.286], [6.387, 5.564, 13.968], [10.481, 10.19, 9.834], [8.489, 8.379, 19.665], [3.149, 4.769, 19.392], [5.166, 5.115, 15.848], [7.006, 1.321, 17.333], [2.651, 5.487, 12.214], [5.461, 1.199, 15.573], [2.302, 6.859, 14.062], [4.33, -0.673, 15.721], [3.033, 2.844, 17.73], [9.311, 9.758, 15.333], [2.286, 4.804, 16.034]]}, "notes_on_the_results": {"known_limit": "Where our DFT code holds a lanthanide's 4f shell in the core, it uses pslibrary's PAW files with an added f projector. That projector was set by agreement with VASP, so a repeat in VASP isn't wholly independent. "}, "run_times": ["melt and quench of 2 cells with the learned potential PET-MAD, 64 runs (163 atoms): 2,333 to 4,987 s each on 4 vCPUs (AMD EPYC, Intel Xeon).", "r²SCAN relaxation in our DFT code, 128 runs (163 atoms): 156 to 1,598 s each on 16 vCPUs (AMD EPYC, Intel Xeon).", "HSE06 single point in our DFT code, 4 runs (163 atoms): 1,265 to 1,348 s each on 16 vCPUs (AMD EPYC, Intel Xeon)."]}